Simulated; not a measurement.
{"series": "B–H pairs in conductors", "what_changes": "the host", "about": "These values are gathered from the members' own records, and the series may have further members that aren't given here. A pair of members is compared in the methods that have both. The methods disagree on it if two put it in opposite orders, each by more than any stated margin, and it's otherwise too close to tell if one is within that margin. Signs are counted likewise. A percentage is null where the mean size is within the margin. Agreement between methods doesn't show that they're right.", "quantities": [{"quantity": "the greatest binding energy among the forms calculated, positive where the two attract, in eV", "methods_and_checks": ["Plane-wave PAW DFT in VASP 6.6.1, at 0 K and with no zero-point energy, in one periodic supercell of the ideal crystal. The learned potential PET-MAD proposed starts, and r²SCAN relaxed them. PBEsol and RPBE are single points on those structures, scaled to each one's own volume, and might themselves prefer others. All three share r²SCAN's corrections for a denser k-mesh and for elastic images. Against five measured pairs of substitutional metals in Cu and Ag, r²SCAN's mean error is 0.03 eV (29%), and it missed our mark on their differences, so close members may be out of order. It binds six measured pairs with interstitial guests in Nb and Ta 8 to 80% too weakly, which met our mark for two interstitials, and missed it for an interstitial with a substitutional guest. Compounds haven't been checked. In three tests in Al and Cu, a larger cell moved r²SCAN's values by 0.001 to 0.08 eV (2 to 60%)."], "members": [{"member": "Cu, with B (between the sites) and H (between the sites)", "note": "r²SCAN's are 4.37 Å apart. Its own record lists doubts.", "r²SCAN": 0.01, "PBEsol": 0.011, "RPBE": 0.014}, {"member": "Mo, with B (between the sites) and H (between the sites)", "note": "r²SCAN's are 3.60 Å apart.", "r²SCAN": 0.082, "PBEsol": 0.086, "RPBE": 0.082}, {"member": "Ru, with B (between the sites) and H (between the sites)", "note": "r²SCAN's are 4.26 Å apart.", "r²SCAN": 0.021, "PBEsol": 0.02, "RPBE": 0.021}], "agreement": {"margin": 0.02, "all methods": {"on_each_member's_sign": {"agree": 1, "disagree": 0, "too_close_to_tell": 2}, "on_each_pair's_order": {"agree": 2, "disagree": 0, "too_close_to_tell": 1}}, "PBEsol against r²SCAN": {"on_each_member's_sign": {"agree": 1, "disagree": 0, "too_close_to_tell": 2}, "on_each_pair's_order": {"agree": 2, "disagree": 0, "too_close_to_tell": 1}, "mean_difference": 0.00133, "mean_absolute_difference_as_percent_of_the_mean_size": 5.3, "mean_absolute_difference_in_changes_between_members_as_percent_of_their_mean_size": 6.9}, "RPBE against r²SCAN": {"on_each_member's_sign": {"agree": 2, "disagree": 0, "too_close_to_tell": 1}, "on_each_pair's_order": {"agree": 2, "disagree": 0, "too_close_to_tell": 1}, "mean_difference": 0.00133, "mean_absolute_difference_as_percent_of_the_mean_size": 3.5, "mean_absolute_difference_in_changes_between_members_as_percent_of_their_mean_size": 5.6}}}, {"quantity": "the binding energy of the closest form calculated (r²SCAN's lowest of any within 0.15 Å of the least distance), positive where the two attract, in eV", "methods_and_checks": ["Plane-wave PAW DFT in VASP 6.6.1, at 0 K and with no zero-point energy, in one periodic supercell of the ideal crystal. The learned potential PET-MAD proposed starts, and r²SCAN relaxed them. PBEsol and RPBE are single points on those structures, scaled to each one's own volume, and might themselves prefer others. All three share r²SCAN's corrections for a denser k-mesh and for elastic images. Against five measured pairs of substitutional metals in Cu and Ag, r²SCAN's mean error is 0.03 eV (29%), and it missed our mark on their differences, so close members may be out of order. It binds six measured pairs with interstitial guests in Nb and Ta 8 to 80% too weakly, which met our mark for two interstitials, and missed it for an interstitial with a substitutional guest. Compounds haven't been checked. In three tests in Al and Cu, a larger cell moved r²SCAN's values by 0.001 to 0.08 eV (2 to 60%)."], "members": [{"member": "Cu, with B (between the sites) and H (between the sites)", "note": "r²SCAN's are 2.73 Å apart. Its own record lists doubts.", "r²SCAN": -0.05, "PBEsol": -0.052, "RPBE": -0.038}, {"member": "Mo, with B (between the sites) and H (between the sites)", "note": "r²SCAN's are 1.91 Å apart.", "r²SCAN": -0.164, "PBEsol": -0.115, "RPBE": -0.145}, {"member": "Ru, with B (between the sites) and H (between the sites)", "note": "r²SCAN's are 2.33 Å apart.", "r²SCAN": -0.083, "PBEsol": -0.074, "RPBE": -0.073}], "agreement": {"margin": 0.02, "all methods": {"on_each_member's_sign": {"agree": 3, "disagree": 0}, "on_each_pair's_order": {"agree": 3, "disagree": 0}}, "PBEsol against r²SCAN": {"on_each_member's_sign": {"agree": 3, "disagree": 0}, "on_each_pair's_order": {"agree": 3, "disagree": 0}, "mean_difference": 0.0187, "mean_absolute_difference_as_percent_of_the_mean_size": 20.2, "mean_absolute_difference_in_changes_between_members_as_percent_of_their_mean_size": 44.7}, "RPBE against r²SCAN": {"on_each_member's_sign": {"agree": 3, "disagree": 0}, "on_each_pair's_order": {"agree": 3, "disagree": 0}, "mean_difference": 0.0137, "mean_absolute_difference_as_percent_of_the_mean_size": 13.8, "mean_absolute_difference_in_changes_between_members_as_percent_of_their_mean_size": 7.9}}}]}